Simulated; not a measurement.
{"formula": "C21H21ClO3Sn", "space_group": "R3", "property": "effective masses", "method": {"name": "r²SCAN+rVV10 without spin–orbit coupling or phonons, as the bare bands' conductivity masses, averaged over each edge's carriers at 300 K", "program": "The DFT code and BoltzTraP2 26.3.1"}, "notes": ["A carrier's mass is the harmonic mean over directions.", "The distance to the next band is the least at one k-point, among the states within 0.1 eV of the edge.", "A density-of-states mass gives the effective density of states at 300 K, and can lie under the conductivity mass where a band isn't parabolic.", "Coordinates of k are in the reciprocal axes of the conventional cell.", "The remaining notes are on the crystal's structure and ground state.", "In a crystal of molecules, the gap in r²SCAN+rVV10 was typically 35 to 45% narrower than by G₀W₀ in our tests."], "caution": "Some of these results are doubtful; see the notes after them.", "structure": {"cell": {"a": 15.83, "c": 6.53}, "sites": [["Sn", "3a", 0, 0, -0.0041], ["H", "9b", -0.0014, 0.636, 0.0837], ["H", "9b", 0.0098, 0.546, 0.9409], ["H", "9b", 0.0284, 0.1442, 0.3513], ["H", "9b", 0.0061, 0.7884, 0.3293], ["H", "9b", 0.0863, 0.4958, 0.5621], ["H", "9b", 0.0827, 0.3786, 0.1134], ["H", "9b", 0.178, 0.7163, 0.482], ["C", "9b", 0.0103, 0.4667, 0.522], ["C", "9b", 0.0452, 0.6045, 0.0538], ["C", "9b", 0.1271, 0.3969, 0.9759], ["C", "9b", 0.1496, 0.0596, 0.0772], ["C", "9b", 0.1723, 0.026, 0.2543], ["C", "9b", 0.1663, 0.8204, 0.6775], ["C", "9b", 0.203, 0.7598, 0.6206], ["O", "9b", 0.065, 0.5695, 0.2379], ["Cl", "3a", 0, 0, 0.6331]], "relaxed_in": "r²SCAN+rVV10", "starting_structure": "a measured one from the Crystallography Open Database"}, "values": {"electron_mass_mₑ": 1.3, "electron_masses_by_direction_mₑ": {"in the ab plane": 1.8, "along c": 0.92}, "electron_density_of_states_mass_mₑ": 1.4, "effective_density_of_conduction_states_at_300_K_per_cm3": 4e+19, "conduction_bottom_at": "zone-boundary point k = (0, 1, 0.5)", "distance_to_the_next_conduction_band_eV": 0.45, "hole_mass_mₑ": 29, "hole_masses_by_direction_mₑ": {"in the ab plane": 40, "along c": 18}, "hole_density_of_states_mass_mₑ": 16, "effective_density_of_valence_states_at_300_K_per_cm3": 1.7e+21, "valence_top_at": "near k = (0, 1, 0.04)", "distance_to_the_next_valence_band_eV": 0.0}, "ground_state": {"method": "r²SCAN+rVV10", "program": "dft", "energy_above_hull_meV_per_atom": 231, "magnetic_order": "none"}, "notes_on_the_results": {"notes": ["The remaining notes are on the crystal's structure and ground state.", "Its volume ends 6% smaller than in the measured structure from which it began. The calculation leaves out thermal and zero-point expansion."], "on_the_method": {"known_error": "We have no test on crystals of molecules or on bands as narrow as its holes', whose masses depend strongly on the functional, and whose real carriers often hop as small polarons."}}, "run_times": {"this_property": ["r²SCAN+rVV10 single point with band energies, 6 runs (47 atoms, 28 k-points): from 8 s (bands at 26 k-points) to 91 s (bands at 320 k-points) on 16 vCPUs, summing to 3.8 min.", "BoltzTraP2, band interpolation and Boltzmann transport (47 atoms, 5 bands, 168 irreducible k-points): 3 s on 4 vCPUs (AMD EPYC).", "Together these used 60 vCPU-minutes."]}}